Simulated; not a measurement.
{"formula": "Bi4O4I3Cl", "space_group": "Amm2", "property": "refractive index and optical absorption", "method": {"name": "r²SCAN+rVV10 by independent particles, moved to HSE06's gap, without excitons, local fields, phonons or spin–orbit coupling", "program": "dft", "known_error": "In our tests on 54 crystals with direct gaps over 1.2 eV, it missed the refractive index measured below the gap by 3% on average, while Abbe numbers were about a quarter too high, and absorption near the edge was often only half the measured."}, "notes": ["Local fields would lower the index and the absorption most for light polarised perpendicular to its layers. In our tests on four layered semiconductors, that index less the one within the layers was 0.2 to 0.6 too high, so a large birefringence may be half the real one, and a small one many times too small or of the wrong sign. If p, d or f levels of Bi and I form a band edge, spin–orbit coupling mixes them, which can brighten a weak or forbidden transition, though not one that parity forbids, and can shrink the spread between polarisations.", "The onsets share the error of HSE06's gap. In our tests on 56 compounds of Tl, Pb or Bi, HSE06 without spin–orbit coupling missed the measured gap by 0.5 eV on average, and was usually too wide.", "Coordinates of k are in the reciprocal axes of the conventional cell.", "The remaining notes are on the crystal's structure and ground state.", "The gap in r²SCAN+rVV10 is typically 20 to 30% too narrow, by our tests.", "With spin–orbit coupling a gap in r²SCAN+rVV10 is usually too narrow, so it needn't be nearer the real one than the gap without."], "caution": "Some of these results are doubtful; see the notes after them.", "structure": {"cell": {"a": 3.963, "b": 7.904, "c": 18.009}, "sites": [["Bi", "2a", 0, 0, 0], ["Bi", "2a", 0, 0, 0.4986], ["Bi", "4e", 0.5, 0.2469, 0.6359], ["O", "2b", 0.5, 0, 0.0696], ["O", "2b", 0.5, 0, 0.5656], ["O", "4d", 0, 0.2507, 0.0677], ["I", "2a", 0, 0, 0.2366], ["I", "4e", 0.5, 0.2458, 0.8964], ["Cl", "2a", 0, 0, 0.7122]], "relaxed_in": "r²SCAN+rVV10", "starting_structure": "a calculated one, made by putting other elements into a structure from the Materials Project or the Crystallography Open Database and relaxing it with the learned potential PET-OMat"}, "values": {"refractive_index_at_long_wavelengths": 2.56, "electronic_permittivity": 6.53, "refractive_index_at_589_nm": 2.73, "refractive_index_at_589_nm_by_polarisation": {"along a": 2.82, "along b": 2.8, "along c": 2.55}, "birefringence_at_long_wavelengths": 0.214, "birefringence_at_589_nm": 0.269, "abbe_number": null, "onset_of_direct_absorption_at_1_per_μm_eV": 2.9, "onset_above_band_gap_eV": 0.57, "onset_of_direct_absorption_at_10_per_μm_eV": 3.72, "direct_absorption_at_589_nm_per_μm": 0, "efficiency_of_an_ideal_solar_cell_0.5_μm_thick_by_direct_absorption_percent": 6.0}, "ground_state": {"method": "r²SCAN+rVV10", "program": "dft", "energy_above_hull_meV_per_atom": 12, "magnetic_order": "none"}, "notes_on_the_results": {"notes": ["Every transition is moved up by 0.46 eV, which makes the least direct gap 2.36 eV, as in HSE06. The band gap in HSE06 is 2.33 eV, and without phonons nothing is absorbed between the two.", "The transition across r²SCAN+rVV10's least direct gap, at the zone-boundary point k = (0, 0, 1), is forbidden or nearly so: its Kane energy 2|p|²/m is under 0.01 eV. The first transition at that point whose mean Kane energy is 1 eV or more lies 0.69 eV higher.", "Direct absorption that is under 1 per μm, but can still matter in a thick piece, begins at the least direct gap of 2.36 eV.", "Some polarisation reaches 1 per μm at 2.70 eV, and at 3.28 eV all of them do, a spread of 0.58 eV. By axis, it is first reached at 2.70 eV along a, 2.88 eV along b and 3.28 eV along c. In between, the strongest absorption falls back to 1.4 per μm, at 2.96 eV.", "Up to 9 eV, the mean ε₂, smoothed by 0.1 eV, has a peak of 14 at 5.4 eV.", "The mean index rises by 0.1595 from 656 to 486 nm, for an Abbe number of 10.8, which doesn't count, since the crystal absorbs at or near those wavelengths.", "Sunlight (AM1.5G) offers 8.5 mA/cm² above the band gap of 2.33 eV, of which a film 500 nm thick on a mirror, with no reflection at its front, absorbs 3.3. With only the radiative loss of a perfect absorber with that gap, a film's efficiency would be 6.0%.", "Spin–orbit coupling, which is left out, narrows the least direct gap by 0.47 eV, and may move the onsets by as much. The absorption at 589 nm could then be much stronger. A solar cell's efficiency could be far from this one."]}, "run_times": {"this_property": ["HSE06 single point with band energies (12 atoms, 32 k-points, bands at 2 k-points): 17 s on 16 vCPUs (AMD EPYC).", "r²SCAN+rVV10 single point with independent-particle optics (12 atoms, 64 k-points, 124 bands, k·p interpolation between the k-points): 2.2 min on 4 vCPUs (Intel Xeon).", "r²SCAN+rVV10 single point with independent-particle optics (12 atoms, 64 k-points, 1 k-point for the optics, 21 empty bands): 80 s on 4 vCPUs (Intel Xeon).", "Together these used 19 vCPU-minutes."]}}